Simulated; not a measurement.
{"formula": "Np2N", "space_group": "P-3m1", "property": "optical response and colour of a metal", "method": {"name": "r²SCAN", "program": "dft", "known_error": "In our tests on 21 metals, its reflectance near 633 nm missed the measured one by 4 percentage points in the median, but by 19 to 28 in copper, TiN and AuAl₂, and in an earlier test by 38 in VN."}, "notes": ["The spectrum is that of independent particles, without local fields or spin–orbit coupling. The free electrons' damping isn't calculated, but taken as 0.1 eV. The transitions between bands are smeared by 0.1 eV, and their lifetimes, which would smooth peaks and dips, are left out.", "A reflectance is a flat surface's at normal incidence, and the colour is that of its mirror reflection in daylight. They and ε are means over polarisations. The film is free-standing and has that mean ε, and the sunlight is AM1.5G. The sphere is far smaller than the wavelength, and a value for a range is a mean over photon energy.", "These are the figures of the magnetic order that is given, and can change much with that order. The plasma energy and colour can be far off if the moments are false. Correlation, which makes the electrons of a narrow f band heavier, is left out, so the real plasma energies are probably lower. r²SCAN misplaces the f levels of Np, so the transitions from or to them are unreliable.", "The lowest plasmon is taken as the first energy at which ε₁ rises through zero with an ε₂ under 2, or under 5 if that zero is sharp. The strongest peak of energy loss can lie far higher. Over 8 eV ε₁ often grazes zero, so the plasmon can be many eV wide, and another zero could have counted. Its energy hasn't been tested against measurement.", "The remaining notes are on the crystal's structure and ground state.", "A partly filled 5f shell has several states in r²SCAN, and a calculation can end in one that is up to 0.1 eV per atom above the lowest, with another gap and another ranking of the magnetic orders. In our tests, r²SCAN's volumes for metals with moments on uranium, plutonium or americium ran from 6% too small to 15% too large.", "The ground state's moments on neptunium are the spins alone, without the orbital moments that spin–orbit coupling brings. The real moments on neptunium, and their order, may be quite different, and in many such metals they vanish.", "DFT can miss strong correlation in the 5f bands of neptunium, so the real states at the Fermi level may be quite different."], "caution": "The crystal's structure or ground state is in some doubt; see the notes after the results.", "structure": {"cell": {"a": 3.378, "c": 4.383}, "sites": [["Np", "2d", "1/3", "2/3", 0.3344], ["N", "1a", 0, 0, 0]], "relaxed_in": "r²SCAN", "starting_structure": "a guess, made by putting other elements into another crystal's structure, and relaxing or resizing it with learned potentials"}, "values": {"unscreened_plasma_energy_of_free_electrons_eV": 2.73, "least_unscreened_plasma_energy_over_polarisations_eV": 2.39, "polarisation_of_plasmon_and_onset": "across c", "lowest_plasmon_eV": 16.76, "interband_onset_eV": null, "reflectance_percent": {"450 nm": 49, "550 nm": 50, "633 nm": 51, "650 nm": 51}, "permittivity_at_633_nm": {"ε1": 8.5, "ε2": 22}, "interband_ε2": {"0.5 eV": 64, "0.75 eV": 52, "1 eV": 38, "1.25 eV": 23, "1.5 eV": 22, "2 eV": 22, "3 eV": 17, "5 eV": 13}, "colour_CIELAB": {"L*": 76, "a*": 0, "b*": 1, "C*": 1}, "sunlight_absorbed_by_an_opaque_piece_percent": 46, "daylight_through_a_10_nm_film_percent": 21, "width_of_hyperbolic_range_eV": 0.0, "absorption_of_a_small_sphere_in_water_um2_per_um3": {"400 to 700 nm": 11, "700 to 1350 nm": 5.2}, "mean_interband_ε2_from_800_to_2500_nm": 37}, "ground_state": {"method": "r²SCAN", "program": "dft", "energy_above_hull_meV_per_atom": 9, "magnetic_order": "antiferromagnetic"}, "notes_on_the_results": {"notes": ["The free electrons' plasma energy is 2.73 eV (2.9 across c and 2.4 along c). The plasmon is given for light polarised across c, where the crystal conducts best. That polarisation's ε₁ first rises through zero at 1.20 eV, but with an ε₂ of 24 that is too damped to count as a plasmon. The lowest zero that is sharp, or has little loss, is the plasmon at 16.76 eV.", "For light polarised across c, the ε₂ of the transitions between bands is already over 1 at 0.3 eV, the lowest energy that is looked at, so no onset is given. A clear window, in which it stays under 1 just above the plasmon, is looked for only where the plasmon lies under 5 eV.", "At 633 nm, depending on the polarisation, it reflects 52% across c and 49% along c, a contrast of 4 points by the unrounded values.", "The absorption of a small sphere of it in water has no strong, clear peak between 0.5 and 5 eV, but rises to 31 μm² per μm³ by 5 eV. The sphere's plasmon needs ε₁ near −3.5 and a small ε₂.", "From 7.43 eV to 8 eV, the highest that is looked at, ε₁ is negative for one polarisation and positive for another, and that is the widest of several such stretches. But to count as hyperbolic it has to be larger in size than ε₂ in both, and no such range is 0.05 eV wide. Within that stretch it comes nearest at 7.92 eV, where ε is −2.8 + 5.8i across c and 1.7 + 6.3i along c.", "The remaining notes are on the crystal's structure and ground state.", "Only some starts reach its moments, and DFT often gives such a metal moments that the real one lacks, so this one's may not be real.", "The moments vanish in a run with spin–orbit coupling, so the magnetic order that is given may exist only without it."]}, "run_times": {"this_property": ["r²SCAN single point with independent-particle optics (6 atoms, 3,087 k-points, 76 empty bands, k·p interpolation between the k-points, spin-polarised): 39 min on 16 vCPUs (Intel Xeon)."]}}